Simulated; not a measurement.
{"formula": "PbMgHg2F8", "space_group": "P2/m", "property": "relaxed structure and formation energy", "method": {"name": "r²SCAN", "program": "dft", "known_error": "On oxides and halides in our tests, it missed measured formation enthalpies by 0.07 eV per atom and volumes by 1% on average. Its competing phases and elements may have used any of our builds. Put on one zero, their energies agreed within 0.13 meV per atom in nine of ten, but about one magnetic run in fifty ended in another state."}, "notes": ["The values with spin–orbit coupling rest on a further run, with no atom moved. All the others leave it out. In our tests on four compounds of Pb, formation energies lay 0.12 eV per atom below measured enthalpies on average without the coupling, and 0.03 below with it.", "The hull is built from a list of measured and predicted phases of these elements, in the same method. Most of those were relaxed by a learned potential and then loosely by DFT, which in a few left the potential's cell as it was.", "Without spin–orbit coupling, which lowers free atoms of Tl, Pb, Bi and Po, the cohesive energy is too high.", "A label such as F1 counts that element's sites, in the structure's order.", "The formation energy is relative to fcc Pb, hcp Mg, solid Hg and F₂ molecules.", "Our list of phases has no other structure of this formula, so none was compared.", "Without spin–orbit coupling, the gap in r²SCAN of a halide of Tl or Pb is typically about 10% too narrow."], "structure": {"cell": {"a": 4.406, "b": 7.377, "c": 5.352, "beta": 88.6}, "sites": [["Pb", "1a", 0, 0, 0], ["Mg", "1b", 0, 0.5, 0], ["Hg", "2l", 0.5, 0.2663, 0.5], ["F", "2m", 0.4717, 0, 0.7454], ["F", "2n", 0.3688, 0.5, 0.7725], ["F", "4o", 0.1075, 0.2884, 0.2293]], "relaxed_in": "r²SCAN", "before_relaxation": {"source": "a calculated one from the Alexandria database", "space_group": "P2/m", "cell": {"a": 4.79, "b": 7.35, "c": 5.417, "beta": 90.28}, "sites": [["Pb", "1a", 0, 0, 0], ["Mg", "1b", 0, 0.5, 0], ["Hg", "2l", 0.5, 0.2666, 0.5], ["F", "2m", 0.4083, 0, 0.7366], ["F", "2n", 0.3223, 0.5, 0.756], ["F", "4o", 0.147, 0.2881, 0.2107]]}}, "values": {"formation_energy_eV_per_atom": -2.344, "energy_above_hull_meV_per_atom": 65, "cohesive_energy_eV_per_atom": 3.38, "band_gap_eV": 2.83, "gap_is_direct": false, "least_direct_gap_eV": 3.48, "density_g_per_cm3": 7.49, "volume_Å3_per_atom": 14.49, "magnetic_order": "none", "formation_energy_with_spin_orbit_eV_per_atom": -2.302, "band_gap_with_spin_orbit_eV": 2.76, "least_direct_gap_with_spin_orbit_eV": 3.3, "dimensions_of_bonding": 3, "is_polar": false, "nearest_neighbours_Å": {"Mg–F": 2.01, "Hg–F": 2.29, "Pb–F": 2.46}, "neighbours": {"Pb": "8 F (2 at 2.46, 4 at 2.51 and 2 at 2.73 Å)", "Mg": "6 F (2 at 2.01 and 4 at 2.05 Å) [MgF₆ octahedron, angles 80 to 100°]", "Hg": "6 F (2 at 2.29, 2 at 2.32 and 2 at 2.36 Å)", "F1": "2 Hg at 2.36 Å and 2 Pb at 2.46 and 2.73 Å", "F2": "1 Mg at 2.01 Å and 2 Hg at 2.32 Å", "F3": "1 Mg at 2.05 Å, 1 Hg at 2.29 Å and 1 Pb at 2.51 Å"}, "shortest_distances_of_other_pairs_Å": {"Hg–Hg": 3.45, "Pb–Mg": 3.69, "Mg–Hg": 3.83, "Pb–Hg": 3.95}, "lowest_mixture_of_other_formulas": [{"formula": "PbHg4F10", "space_group": "I4/m", "share_of_atoms": 0.625, "formation_energy_eV_per_atom": -1.808, "structure_is_by_analogy": true}, {"formula": "MgF2", "space_group": "P4_2/mnm", "share_of_atoms": 0.188, "formation_energy_eV_per_atom": -3.835, "structure_is_from": "the Materials Project"}, {"formula": "Pb2MgF6", "space_group": "P4_2/ncm", "share_of_atoms": 0.188, "formation_energy_eV_per_atom": -2.988, "structure_is_by_analogy": true}], "energy_above_that_mixture_meV_per_atom": 65}, "notes_on_the_results": {"notes": ["DFT reaches this structure both by itself and after a learned potential has taken the relaxation's first steps. No distortion of lower symmetry was looked for, except any that an order of spins or orbitals brings, so the crystal may be unstable against one.", "Through its 8 F, Pb shares edges with 2 Pb, 2 Mg and 4 Hg, and corners with 4 Hg. Through its 6 F, Mg shares edges with 2 Pb, and corners with 8 Hg. Through its 6 F, Hg shares edges with 2 Pb and 2 Hg, and corners with 2 Pb and 4 Mg.", "No moments survive from a start with parallel spins.", "The band gap is indirect, from the zone-boundary point k = (0.5, 0.5, 0) to the zone-boundary point k = (0, 0, 0.5). The least direct gap lies at a point near k = (0.06, 0, −0.49). Here k is in the reciprocal axes of the conventional cell."]}, "run_times": {"relaxation_and_ground_state": ["The learned potential PET-MAD, first guess at the structure, which DFT may not use (12 atoms): 9 s on 4 vCPUs (AMD EPYC).", "r²SCAN single point, 3 runs (12 atoms): from 9 s (36 k-points) to 34 s (60 k-points, spin-polarised) on 4 vCPUs (Intel Xeon), summing to 76 s.", "r²SCAN relaxation, 3 runs (12 atoms): from 15 s (36 k-points, 4 steps) to 53 s (60 k-points, 8 steps) on 4 vCPUs (Intel Xeon), summing to 1.8 min.", "r²SCAN relaxation (12 atoms, 224 k-points, 2 steps): 10 s on 16 vCPUs (Intel Xeon).", "r²SCAN single point with band energies (12 atoms, 60 k-points, bands at 125 k-points): 13 s on 16 vCPUs (Intel Xeon).", "r²SCAN single point with band energies, 2 runs (12 atoms, 60 k-points): 15 s (bands at 48 k-points) and 19 s (bands at 11 k-points) on 4 vCPUs (Intel Xeon).", "r²SCAN+SOC single point with band energies (12 atoms, 36 k-points, bands at 14 k-points): 16 s on 16 vCPUs (Intel Xeon).", "Together these used 25 vCPU-minutes."]}}